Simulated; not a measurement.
{"formula": "Cu4CdZnSn2S8", "space_group": "P-42m", "property": "barrier to an ion's migration", "of": {"ion": "Cu", "charge": 1, "mechanism": "interstitial", "path": "the easiest that leads in all three directions"}, "method": {"name": "r²SCAN in a supercell, on paths from nudged elastic bands in the learned potential PET-MAD", "program": "The DFT code, with UPET 0.3.1 and ASE 3.30 for the paths", "known_error": "For insulators' own interstitials we have compared only four barriers with measurements, and plain r²SCAN was 0.2 to 0.4 eV too low for F in three fluorites, and 0.06 for Ag in AgBr."}, "notes": ["The barrier is the least energy, above the lowest form of one isolated interstitial, at which the hops that were found join into one network in three directions. The energy to make the interstitial, its binding to other defects, and zero-point motion are left out.", "The supercell has 64 atoms and repeats every 11.0 Å, with the crystal's lattice held. The interstitial is made by adding Cu⁺, against a uniform background charge, so no polaron goes with it.", "DFT starts each form from the potential's structure, and can relax it into another, so two forms with one energy in DFT may have become the same.", "The search follows a limited number of forms and hops, and can miss a lower path.", "Fixed settings of the search for hops, unless a run says otherwise: BFGS relaxes the defect's forms to 0.015 eV/Å or for 150 steps, whichever comes first. Each hop is first relaxed halfway along, in up to 5 of the roomiest ways past the atoms in between. Only hops that may bear on a barrier, and a few more, get a band, by one of those ways. Another way gets one only if its middle lies below that band's top, so a lower way can be missed. A band starts with 5 to 9 images between its ends, and has springs of 1 eV/Å² and the improved tangent. FIRE moves it to 0.3 eV/Å or for 25 steps, and then, with its top image climbing and looser limits for the others, to 0.04 eV/Å or for 80 steps. A band that passes a resting place is split there. A top image that hasn't settled is then moved on its own, by BFGS. A hop is given up if its ends relax to other places, if over 0.12 eV/Å is left on its top image, or if an atom jumps over 2.2 Å between images. In a larger cell BFGS relaxes each form and saddle to 0.01 eV/Å or for 110 steps, with a saddle kept from moving along its unstable mode, or along its band if none is found. It counts as lost there if its fastest atom's distance to one of its 4 nearest neighbours changes by over 0.3 Å. Any band still running 120 minutes into the search is stopped, and so is any relaxation at 180 minutes.", "Fixed settings of the denser bands in PET-MAD: up to 12 hops that still have no saddle, and may decide the easiest path or the barrier that was asked for, get such bands from two starts, and keep the lower. Those have 7 to 35 images between their ends, whatever number the run has set, and springs of 5 eV/Å². FIRE moves them whole for up to 250 steps, and only then do their top images climb, by BFGS. They are given up 220 minutes into the search, and in this potential the search's other two limits on time are 180 minutes longer than usual.", "Fixed settings of DFT's correction of a hop: it takes up to 10 quasi-Newton steps, which start from the potential's force constants and move no atom over 0.2 Å. They end once the next is predicted to change the energy by under 0.02 eV, or 0.06 after the last that is allowed, and that change is added. A saddle whose first forces reach 0.15 eV/Å (rms) is also tested by a step off it, if any step is left.", "The values leave out spin–orbit coupling.", "The remaining notes are on the crystal's structure and ground state.", "r²SCAN puts Cu's and Ag's filled d levels too high, so such a compound's gap is typically 0.6 to 1.1 eV too narrow, and can close."], "caution": "Some of these results are doubtful; see the notes after them.", "structure": {"cell": {"a": 5.488, "c": 10.894}, "sites": [["Cu", "4m", 0, 0.5, 0.256], ["Cd", "1a", 0, 0, 0], ["Zn", "1b", 0.5, 0.5, 0.5], ["Sn", "1c", 0, 0, 0.5], ["Sn", "1d", 0.5, 0.5, 0], ["S", "4n", 0.2569, 0.2569, 0.142], ["S", "4n", 0.2558, 0.2558, 0.6303]], "relaxed_in": "r²SCAN", "starting_structure": "a calculated one from the Materials Project"}, "values": {"barrier_in_all_three_directions_eV": 0.2, "hops_calculated_in_DFT": [{"between": "form A and form B", "atoms_move_by_Å": [2.78, 2.66], "saddle_above_the_lowest_form_eV": 0.16}, {"between": "form B and form C", "atoms_move_by_Å": [2.78, 2.74], "saddle_above_the_lowest_form_eV": 0.2}, {"between": "form A and form B", "atoms_move_in_step": false, "atoms_move_by_Å": [4.71, 2.78], "saddle_above_the_lowest_form_eV": 0.21}, {"between": "form A and form D", "atoms_move_by_Å": [2.74, 2.66], "saddle_above_the_lowest_form_eV": 0.24}, {"between": "form B and form D", "length_Å": 3.88, "direction": "along ⟨201⟩", "saddle_above_the_lowest_form_eV": 0.24}, {"between": "form B and form D", "atoms_move_by_Å": [4.77, 2.74], "saddle_above_the_lowest_form_eV": 0.24}, {"between": "form A and form B", "atoms_move_in_step": false, "atoms_move_by_Å": [4.77, 2.66], "saddle_above_the_lowest_form_eV": 0.24}, {"between": "form A and form D", "atoms_move_in_step": false, "atoms_move_by_Å": [4.71, 2.74], "saddle_above_the_lowest_form_eV": 0.25}], "energy_above_the_lowest_form_eV": {"form A": 0.0, "form B": 0.06, "form C": 0.07}, "neighbours_of_the_ion_that_moves_farthest": {"at_the_limiting_saddle": "3 S at 2.20 to 2.31 Å and 1 Sn at 3.05 Å", "nearest_other_atom_there": "Cu at 2.37 Å", "nearest_S_there_had_they_not_moved": "2.03 to 2.34 Å"}, "by_the_learned_potential_alone": {"barrier_in_all_three_directions_without_size_correction_eV": 0.28, "energies_along_the_limiting_hop_without_size_correction_eV": [0.06, 0.13, 0.21, 0.19, 0.15, 0.24, 0.28, 0.24, 0.21, 0.25, 0.27, 0.2, 0.15], "limiting_hop_bows_by_Å": 0.9}}, "ground_state": {"method": "r²SCAN", "program": "dft", "energy_above_hull_meV_per_atom": 10, "magnetic_order": "none"}, "notes_on_the_results": {"notes": ["The potential's own figures, the hops' lengths and the neighbours at the saddle come from structures that the learned potential PET-MAD relaxed and DFT didn't. The potential was trained on r²SCAN, and has no notion of charge.", "As the potential relaxes it in this supercell, without DFT, the interstitial can rest in several forms. Form A is at (0.00, 0.50, 0.50), with 4 S at 2.43 Å, 2 Zn at 2.82 Å, 2 Sn at 2.90 Å and 2 Cu at 2.63 Å. Form B, which is 0.06 eV higher, is at (0.00, 0.50, 0.00), with 4 S at 2.47 Å, 2 Cd at 2.88 Å, 2 Sn at 2.91 Å and 2 Cu at 2.70 Å. Form C, which is 0.15 eV higher, is at (0.50, 0.50, 0.25), with 4 S at 2.33 Å, 1 Zn at 2.84 Å, 1 Sn at 2.96 Å and 4 Cu at 2.71 Å. Form D, which is 0.20 eV higher, is at (0.00, 0.00, 0.25), with 4 S at 2.38 Å, 1 Sn at 2.89 Å, 1 Cd at 2.94 Å and 4 Cu at 2.71 Å.", "The path passes a resting place that DFT didn't calculate, and that the potential, on a structure that it alone relaxed, puts within 0.12 eV of the lowest form. If DFT had it lower than that form, the barrier would be higher by the difference. For the lowest interstitial, the limiting saddle, the other forms and the other saddles, DFT's energy is that of a structure which the potential relaxed and DFT didn't, since DFT's forces on it were already small.", "The barrier isn't corrected for the strain between the defect and its periodic copies, which is often worth 0.1 eV. The potential's correction, from a cell of 320 atoms (20.5 Å), wasn't applied, since not every form and saddle could be followed into that cell.", "In the potential, and before any correction for the cell's size, the limiting hop has a resting place on the way, 0.13 eV below the saddle.", "On the potential's interstitial and saddle, r²SCAN found forces of 0.04 eV/Å (rms), for which the change from relaxing, under 0.02 eV, was only estimated.", "Of 37 candidate hops, the potential has a finished band for 17. The search dropped 14 of the 37 beforehand, for lying over about 5 eV halfway or for sliding to another resting place. With no correction for the cell's size, it has the limiting hop's top at 0.28 eV. The lowest hops that this calculation left to the potential are one from form A to form A, of 3.87 Å along ⟨110⟩, with its top at 0.29 eV by a path that bows 2.3 Å; one from form B to form B, of 3.87 Å along ⟨110⟩, at 0.32 eV by a path that bows 2.3 Å; one from form C to form D, in which 2 atoms move together, by 2.74 and 2.74 Å, at 0.34 eV. Those with no finished band include one from form D to form D, in which 2 atoms move, by 2.75 and 2.74 Å, whose roughly relaxed middle lies at 0.38 eV.", "The limiting hop has another hump, at 0.21 eV in the potential, which DFT didn't calculate, so the barrier may be higher.", "The easiest path, which crosses the crystal along c, takes 0.16 eV with a size correction, by a calculation that rests partly on structures which only the potential relaxed.", "In the supercell the potential has 0.21 eV for the saddle that limits its own easiest path, and on the same structures, with no atom moved, a second potential, PET-OMat, has 0.15 eV."]}, "run_times": {"this_property": ["The learned potential PET-MAD, relaxations and nudged elastic bands for an interstitial's hops, then single points of the smaller cell in PET-OMat (65 atoms, at least 17 paths, minima and saddles relaxed again with 321 atoms): 65 min on 16 vCPUs (Intel Xeon).", "The learned potential PET-MAD, finite-difference Hessian to precondition DFT's steps, 11 runs (65 atoms): 35 to 70 s each on 4 vCPUs (AMD EPYC), summing to 9.2 min.", "r²SCAN single point, 11 runs (65 atoms, 9 k-points, charged cell): 21 to 44 s each on 16 vCPUs (Intel Xeon), summing to 5.9 min.", "Together these used 20 vCPU-hours."]}}